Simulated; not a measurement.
{"formula": "Na4Pu3ZrS8", "space_group": "R-3m", "property": "band gap", "method": {"name": "HSE06, without phonons or spin–orbit coupling", "program": "dft", "known_error": "We have no test on such magnets, and in our tests on four magnetic dioxides of actinides HSE06 missed the measured gap by 0.3 eV on average."}, "notes": ["Whether the gap is direct is left open, since the calculated cell is nearly 4 copies of a smaller one, whose bands it folds together.", "HSE06 with spin–orbit coupling isn't set up here for magnets.", "Spin–orbit coupling, which is left out, splits a partly filled f shell, and may change this gap markedly.", "The remaining notes are on the crystal's structure and ground state.", "A partly filled 5f shell has several states in r²SCAN, and a calculation can end in one that is up to 0.1 eV per atom above the lowest, with another gap and another ranking of the magnetic orders. In our tests, r²SCAN's volumes for metals with moments on plutonium ran from 6% too small to 10% too large.", "The ground state's moments on plutonium are the spins alone, without the orbital moments that spin–orbit coupling brings. The real moments on plutonium, and their order, may be quite different, and in many such metals they vanish.", "DFT can miss strong correlation in the 5f bands of plutonium, so the real states at the Fermi level may be quite different.", "r²SCAN can give a metal moments that are too large, or that the real one lacks, and can choose the wrong order."], "caution": "Some of these results are doubtful; see the notes after them.", "values": {"band_gap_eV": 0.11, "gap_type": null, "least_direct_gap_eV": null, "band_gap_with_spin_orbit_eV": null}, "structure": {"cell": {"a": 8.015, "c": 19.784}, "sites": [["Na", "3a", 0, 0, 0], ["Na", "9e", 0.5, 0, 0], ["Pu", "9d", 0.5, 0, 0.5], ["Zr", "3b", 0, 0, 0.5], ["S", "6c", 0, 0, 0.2458], ["S", "18h", 0.1564, 0.8436, 0.5751]], "relaxed_in": "r²SCAN", "starting_structure": "a calculated one from the Alexandria database"}, "ground_state": {"method": "r²SCAN", "program": "dft", "energy_above_hull_meV_per_atom": 15, "band_gap_eV": 0.0, "band_gap_with_spin_orbit_eV": 0.0, "magnetic_order": "ferromagnetic", "kind_of_order_is_decided_in_this_method": false}, "notes_on_the_results": {"notes": ["HSE06's state is the lower of two that were found with the d or f orbitals filled differently, by 3 meV per atom.", "The remaining notes are on the crystal's structure and ground state.", "The magnetic order is undecided, since the lowest states are too close to rank with confidence.", "Spin–orbit coupling takes the ground state's density of states at the Fermi level from 0.51 to 0.74 per eV per atom. So large a change may come from a sharp peak, and is then unreliable."]}, "run_times": {"this_property": ["HSE06 single point with band energies (16 atoms, 50 k-points, bands at 9 k-points, spin-polarised): 13 min on 16 vCPUs (Intel Xeon).", "HSE06 single point with band energies, 5 runs (16 atoms, 50 k-points, spin-polarised): from 9.6 min (bands at 9 k-points) to 18 min (bands at 19 k-points) on 32 vCPUs (Intel Xeon), summing to 64 min.", "PBEsol+U single point, 3 runs (16 atoms, 2×2×2 k-mesh, spin-polarised): 13 to 32 s each on 4 vCPUs (Intel Xeon), summing to 62 s.", "PBEsol+U search for the lowest filling of the orbitals (16 atoms, 2×2×2 k-mesh, spin-polarised, light settings): 2.3 min on 4 vCPUs (Intel Xeon).", "Together these used 38 vCPU-hours."]}}